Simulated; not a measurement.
{"formula": "YCu3Se3", "space_group": "R-3", "property": "relaxed structure and formation energy", "method": {"name": "r²SCAN", "program": "dft", "known_error": "On compounds other than oxides and halides in our tests, it missed measured formation enthalpies by 0.06 eV per atom and volumes by 1.6% on average. Its competing phases and elements may have used any of our builds. Put on one zero, their energies agreed within 0.13 meV per atom in nine of ten, but about one magnetic run in fifty ended in another state."}, "notes": ["A learned potential took the relaxation's first steps, and DFT finished it. No distortion of lower symmetry was looked for, except any that an order of spins or orbitals brings, so the crystal may be unstable against one.", "The hull is built from a list of measured and predicted phases of these elements, in the same method. Most of those were relaxed by a learned potential and then loosely by DFT, which in a few left the potential's cell as it was.", "In our tests the cohesive energies of 22 transition metals missed by 0.4 eV per atom on average, and a compound carries its elements' errors in proportion.", "The formation energy is relative to hcp Y (ferromagnetic in r²SCAN, unlike the real metal; the moments lower that metal by about 40 meV per Y atom), fcc Cu and trigonal Se.", "Our list of phases has no other structure of this formula, so none was compared.", "The relaxed crystal is itself among the listed phases, one from the Materials Project.", "r²SCAN puts Cu's and Ag's filled d levels too high, so such a compound's gap is typically 0.6 to 1.1 eV too narrow, and can close."], "values": {"formation_energy_eV_per_atom": -0.871, "energy_above_hull_meV_per_atom": 17, "cohesive_energy_eV_per_atom": 4.21, "band_gap_eV": 1.37, "gap_is_direct": false, "least_direct_gap_eV": 1.39, "density_g_per_cm3": 6.21, "volume_Å3_per_atom": 19.74, "magnetic_order": "none", "dimensions_of_bonding": 3, "is_polar": false, "nearest_neighbours_Å": {"Cu–Se": 2.41, "Y–Se": 2.86}, "neighbours": {"Y": "6 Se (3 at 2.86 and 3 at 2.87 Å) and 6 Cu (3 at 3.34 and 3 at 3.38 Å) [YSe₆ octahedron]", "Cu": "4 Se at 2.41 to 2.51 Å, 3 Cu (2 at 2.76 and 1 at 2.98 Å) and 2 Y at 3.34 and 3.38 Å [CuSe₄ tetrahedron, angles 102 to 113°]", "Se": "4 Cu at 2.41 to 2.51 Å and 2 Y at 2.86 and 2.87 Å"}, "lowest_mixture_of_other_formulas": [{"formula": "Cu3Se2", "space_group": "P-42_1m", "share_of_atoms": 0.536, "formation_energy_eV_per_atom": -0.191, "structure_is_from": "the Materials Project"}, {"formula": "Y2Se3", "space_group": "Fddd", "share_of_atoms": 0.357, "formation_energy_eV_per_atom": -2.198, "structure_is_from": "the Materials Project"}, {"formula": "Cu", "share_of_atoms": 0.107}], "energy_above_that_mixture_meV_per_atom": 17}, "measured": ["Measured on Cu3YSe3 (trigonal, P-3): band gap 0.88 eV (thermal gap from conductivity).", "Measured on Cu3YSe3 (trigonal, P-3): density 5.8 g/cm³ (X-ray).", "Measured on Cu3YSe3 (trigonal, Cu2Gd2/3Se2 type): density 6.14 g/cm³ (X-ray)."], "structure": {"cell": {"a": 6.95, "c": 19.821}, "sites": [["Y", "6c", 0, 0, 0.1663], ["Cu", "18f", 0.004, 0.3537, 0.6257], ["Se", "18f", 0.0018, 0.3246, 0.4175]], "relaxed_in": "r²SCAN", "before_relaxation": {"source": "a calculated one from the Materials Project", "space_group": "R-3", "cell": {"a": 7.033, "c": 19.9}, "sites": [["Y", "6c", 0, 0, 0.1664], ["Cu", "18f", 0.0014, 0.3457, 0.6246], ["Se", "18f", 0.0012, 0.3282, 0.4175]]}}, "notes_on_the_results": {"notes": ["Through its 6 Se, Y shares edges with 3 Y and 6 Cu, and corners with 12 Cu. Through its 4 Se, Cu shares edges with 2 Y and 3 Cu, and corners with 4 Y and 6 Cu (Cu–Se–Cu 104 to 115°).", "No moments survive from a start with parallel spins.", "The band gap is indirect, from Γ to the zone-boundary point k = (0.5, 0, 0.5). The least direct gap lies at Γ. Here k is in the reciprocal axes of the conventional cell."]}, "run_times": {"relaxation_and_ground_state": ["r²SCAN single point, 2 runs (14 atoms): 21 s (50 k-points, spin-polarised) and 23 s (162 k-points) on 4 vCPUs (AMD EPYC).", "r²SCAN relaxation (14 atoms, 50 k-points, 5 steps): 7 s on 16 vCPUs (AMD EPYC).", "r²SCAN single point with band energies, 2 runs (14 atoms, 50 k-points): 13 s (bands at 10 k-points) and 21 s (bands at 40 k-points) on 4 vCPUs (AMD EPYC).", "Together these used 7.1 vCPU-minutes."]}}